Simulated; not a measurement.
{"formula": "Sc2Co3Si", "space_group": "P6_3/mmc", "property": "phonon-limited electrical resistivity", "method": {"name": "An attempt at harmonic phonons and their coupling to each spin's electrons by linear response in PBEsol, without spin–orbit coupling", "program": "dft", "known_error": "It leaves out magnons and disorder of the spins, and in our tests it gave 0.24 to 0.79 times the measured resistivities of seven magnets that are ordered at 300 K, and Fe's current a polarisation of 21%, against 77% measured in a film (arXiv:2412.20531)."}, "notes": ["It's in PBEsol since we don't run r²SCAN's linear response on magnets.", "The remaining notes are on the crystal's structure and ground state.", "r²SCAN puts the magnetic metals Cr, Fe and Co too low in energy beside many of their compounds, so one that has been made can seem unstable, most of all where that element is among its competing phases.", "r²SCAN can give a metal moments that are too large, or that the real one lacks, and can choose the wrong order."], "structure": {"cell": {"a": 4.911, "c": 7.949}, "sites": [["Sc", "4f", "1/3", "2/3", 0.0668], ["Co", "6h", 0.8282, 0.6564, 0.25], ["Si", "2a", 0, 0, 0]], "relaxed_in": "r²SCAN", "starting_structure": "a calculated one from the Materials Project"}, "values": {"resistivity_300K_microohm_cm": null}, "ground_state": {"method": "r²SCAN", "program": "dft", "energy_above_hull_meV_per_atom": 15, "magnetic_order": "antiferromagnetic"}, "notes_on_the_results": {"notes": ["No value is given. PBEsol loses its moments, so the response would be of another state than the ground state's. Either state may be the real one."]}, "run_times": {"this_property": ["PBEsol single point, 3 runs (12 atoms): from 11 s (75 k-points, spin-polarised) to 43 s (700 k-points, spin-polarised) on 4 vCPUs, summing to 71 s.", "PBEsol relaxation (12 atoms, 320 k-points, spin-polarised, 9 steps): 20 s on 16 vCPUs (AMD EPYC).", "PBEsol relaxation (12 atoms, 320 k-points, 2 steps): 11 s on 4 vCPUs (AMD EPYC).", "Together these used 11 vCPU-minutes."]}}